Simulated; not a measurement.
{"formula": "La2NiIrGa", "space_group": "P4/nmm", "property": "Mössbauer parameters", "of": {"nucleus": "193Ir"}, "method": {"name": "r²SCAN", "program": "dft", "known_error": "These runs use's own PAW data, which differ from the ground state's."}, "notes": ["Spin–orbit coupling is left out, which can move the gradients at and beside Ir. In our tests it moved some heavy elements' by next to nothing, and Bi's in Bi₂Se₃ by over half."], "values": {"sites": {"Ir": {"isomer_shift_mm_per_s": 3.54, "quadrupole_splitting_mm_per_s": 2.27, "Vzz_1e21_V_per_m2": 14.7, "asymmetry": 0, "Vzz_axis": "along c (towards a neighbouring La)"}}}, "structure": {"origin_choice": 2, "cell": {"a": 4.211, "c": 13.308}, "sites": [["La", "2c", 0.25, 0.25, 0.176], ["La", "2c", 0.25, 0.25, 0.6038], ["Ni", "2a", 0.75, 0.25, 0], ["Ir", "2c", 0.25, 0.25, 0.3813], ["Ga", "2c", 0.25, 0.25, 0.9128]], "relaxed_in": "r²SCAN", "starting_structure": "a calculated one from the Alexandria database"}, "ground_state": {"method": "r²SCAN", "program": "dft", "energy_above_hull_meV_per_atom": 51, "magnetic_order": "none", "kind_of_order_is_decided_in_this_method": false}, "notes_on_the_results": {"notes": ["The parameters are for atoms at rest. Velocities are for the γ ray of 73 keV. The splitting has the sign of eQVzz, for the ground level's tabulated quadrupole moment Q of +751 mb (Stone, IAEA, INDC(NDS)-0833, 2021).", "By Löwdin's projections in the DFT code, Ir's d orbitals hold 8.22 electrons, and dxy + dx²−y² − (dxz + dyz)/2 − dz² is +0.08, with z along the axis of Vzz. These counts move charge from anions to cations, so they compare only between sites with like neighbours, and to about 0.03 electron. A positive imbalance makes Vzz more positive, but uneven p orbitals, which aren't counted, often outweigh it.", "The isomer shift is against Ir metal, from the density at the nucleus by a straight line that is fitted to the measured shifts of 7 sites. So few sites make the known error itself unsure, and five of them are complex ions, which we calculated in salts of our own choice."]}, "run_times": {"this_property": ["r²SCAN single point with electric field gradients (10 atoms, 1,800 k-points): 82 s on 4 vCPUs (Intel Xeon).", "r²SCAN single point with electric field gradients on a coarser k-mesh as a check (10 atoms, 768 k-points): 38 s on 4 vCPUs (Intel Xeon).", "r²SCAN single point (10 atoms, 392 k-points): 49 s on 4 vCPUs (Intel Xeon).", "Together these used 11 vCPU-minutes."]}}